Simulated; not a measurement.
{"formula": "ZnSe", "space_group": "F-43m", "property": "a dopant's or impurity's charge states, levels and formation energy", "of": {"defect": "Ge on Zn's site"}, "series": ["Guests on Zn's site in ZnSe (F-43m)", "Ge on Zn's site in different crystals"], "results": {"r²SCAN": {"method": {"name": "r²SCAN supercell at one k-point, searched from several starting structures in PBEsol, corrected for its size, and set against HSE06's band edges, with the energies of the states that are stable or nearly so from a larger supercell of 128 atoms", "program": "VASP 6.6.1 for the supercells and the alignment of the band edges, and our DFT code for the host's permittivities, gap in HSE06 and competing phases, with our own scripts for the search, the relaxations and the size correction", "known_error": "As it's run here, against 16 measured levels of s and p elements on a site (12 in Si or Ge), this method was 0.09 eV off on average, or 7% of the gap (34% at worst), where guessing mid-gap is 31% off. That passed our mark. It gave no value for 2 more. The tests of the method as it's run here weren't blind: the calculation, and our rules for which values count, were refined after results on those cases had been seen, though nothing was fitted to them. Formation energies were checked only for 8 interstitial 3d metals in Si, and were 0.43 eV (16%) from measured ones on average, and mostly too low.", "formation_energies": "They are VASP's, all raised by 0.02 eV, which is our DFT code's difference from it on single points at a charge of +1, each with its own elements. That is because VASP's PAW files here are lighter."}, "values": {"host_band_gap_in_HSE06_eV": 2.42, "stable_charges": [2, 1, 0], "further_charges_may_be_stable": true, "transition_levels": [{"charges": "+2/+1", "above_valence_band_eV": 0.94, "below_conduction_band_eV": 1.48}, {"charges": "+1/0", "above_valence_band_eV": 1.27, "below_conduction_band_eV": 1.15}], "formation_energy_with_fermi_level_at_valence_band_top_eV": {"+2": -0.98, "+1": -0.04, "0": 1.24}, "formation_energy_with_fermi_level_in_mid_gap_eV": 1.17, "growth_for_these_energies": {"favours_the_defect": "most", "chemical_potentials_from_elements_at_0_K_eV": {"Ge": 0.0, "Zn": -1.23}, "in_equilibrium_with": ["elemental Ge", "solid GeSe₂ from the Materials Project"]}, "unpaired_electrons": {"+2": 0, "+1": 1, "0": 0}, "capture_of_a_carrier": {"charge_before": 0, "captures": "hole", "zero_phonon_line_eV": 1.27, "relaxation_energy_eV": 0.4, "mean_phonon_energy_meV": 21, "huang_rhys_factor": 18.7, "classical_barrier_to_nonradiative_capture_eV": 0.48, "emission_peak_if_radiative_eV": 0.88, "emission_width_at_300_K_eV": 0.35}}, "bader_charges": {"method": "Bader's partition of r²SCAN's density in our DFT code, on VASP's structures and spins, in units of e. They are usually much smaller than formal charges.", "by_the_cell's_charge": {"+2": {"guest": 1.07, "atom_that_it_replaces": 0.84, "nearest_neighbours": [{"element": "Se", "count": 4, "mean_charge": -0.68, "in_the_perfect_crystal": -0.84}]}, "+1": {"guest": 0.84, "atom_that_it_replaces": 0.84, "nearest_neighbours": [{"element": "Se", "count": 4, "mean_charge": -0.73, "in_the_perfect_crystal": -0.84}]}, "0": {"guest": 0.73, "atom_that_it_replaces": 0.84, "nearest_neighbours": [{"element": "Se", "count": 4, "mean_charge": -0.81, "in_the_perfect_crystal": -0.84}]}}}, "second_code": {"method": "Our DFT code repeated the stable states in r²SCAN as single points on VASP's structures and spins, with its own PAW files and its own energies of the elements. It then searched each for a lower electronic state, with the spin free and the atoms held. The structures, the band edges, any change in a larger supercell and any hydrogen-like estimate are taken from the first calculation, so those aren't checked.", "levels_above_valence_band": {"(+2/+1)": {"VASP_eV": 0.94, "dft_eV": 0.97, "difference_as_percent_of_the_gap": 1.0}, "(+1/0)": {"VASP_eV": 1.27, "dft_eV": 1.29, "difference_as_percent_of_the_gap": 0.5}}, "formation_energy_from_the_elements_in_mid_gap": {"VASP_eV": 2.39, "dft_eV": 2.4, "difference_as_percent": 0.7}, "search_by_charge": {"+2": "It found no state more than 0.05 eV lower.", "+1": "It found no state more than 0.05 eV lower.", "0": "It found no state more than 0.05 eV lower."}}, "g0w0": {"method": "Our DFT code ran G₀W₀ from r²SCAN, without spin–orbit coupling, on the host's own cell, with a k-mesh of 4×4×4, and on the defect's closed shells, with the supercell's 54 sites and one k-point. A closed shell's quasiparticle gives the level with the atoms held, and our own code corrects that for the cell's size, taking its charge as a point. VASP's energy of the relaxation that follows is added where an electron leaves, and subtracted where one arrives. A level that takes several electrons at once is the mean of its steps. These levels weren't converged in the cell's size or checked against measurements, and a d or f level can depend strongly on the functional from which G₀W₀ starts.", "host's_gap_eV": 2.77, "levels": {"(+2/+1)": {"r²SCAN's_level_as_percent_of_HSE06's_gap": 39, "G₀W₀'s_level_above_its_valence_band_eV": 1.25, "as_percent_of_its_gap": 45, "steps": [{"from_charge": 2, "to_charge": 1, "G₀W₀'s_level_with_the_atoms_held_eV": 1.81, "r²SCAN's_relaxation_energy_eV": 0.6, "change_in_a_larger_supercell_eV": 0.03}]}, "(+1/0)": {"r²SCAN's_level_as_percent_of_HSE06's_gap": 53, "G₀W₀'s_level_above_its_valence_band_eV": 1.49, "as_percent_of_its_gap": 54, "steps": [{"from_charge": 0, "to_charge": 1, "G₀W₀'s_level_with_the_atoms_held_eV": 1.09, "r²SCAN's_relaxation_energy_eV": 0.4}]}}}}, "HSE06": {"method": {"name": "HSE06 supercell at one k-point, with the atoms relaxed from where r²SCAN left them after a search in PBEsol, and corrected for its size, with r²SCAN's changes of energy in a larger supercell of 128 atoms", "program": "Our DFT code, after the semilocal runs in VASP 6.6.1, with our own scripts for the search, the relaxations and the size correction", "known_error": "As it's run here, against 18 measured levels of s and p elements on a site (13 in Si or Ge), this method was 0.08 eV off on average, or 9% of the gap (36% at worst), and mostly too high, where guessing mid-gap is 32% off. That passed our mark. The tests of the method as it's run here weren't blind: the calculation, and our rules for which values count, were refined after results on those cases had been seen, though nothing was fitted to them."}, "values": {"host_band_gap_eV": 2.42, "stable_charges": [2, 1, 0], "further_charges_may_be_stable": true, "transition_levels": [{"charges": "+2/+1", "above_valence_band_eV": 1.1, "below_conduction_band_eV": 1.32}, {"charges": "+1/0", "above_valence_band_eV": 1.31, "below_conduction_band_eV": 1.11}], "capture_of_a_carrier": {"charge_before": 0, "captures": "hole", "zero_phonon_line_eV": 1.31, "relaxation_energy_eV": 0.45, "mean_phonon_energy_meV": 22, "huang_rhys_factor": 20.7, "classical_barrier_to_nonradiative_capture_eV": 0.41, "emission_peak_if_radiative_eV": 0.86, "emission_width_at_300_K_eV": 0.37}}}, "DD-RSH-CAM": {"method": {"name": "DD-RSH-CAM supercell at one k-point, with the atoms relaxed from where r²SCAN left them after a search in PBEsol, and corrected for its size, with r²SCAN's changes of energy in a larger supercell of 128 atoms", "program": "Our DFT code, after the semilocal runs in VASP 6.6.1, with our own scripts for the search, the relaxations and the size correction", "known_error": "As it's run here, against 16 measured levels of s and p elements on a site (13 in Si or Ge), this method was 0.10 eV off on average, or 10% of the gap (42% at worst), and mostly too high, where guessing mid-gap is 31% off. That passed our mark. It gave no value for 2 more. The tests of the method as it's run here weren't blind: the calculation, and our rules for which values count, were refined after results on those cases had been seen, though nothing was fitted to them."}, "values": {"host_band_gap_eV": 3.08, "stable_charges": [2, 1, 0], "further_charges_may_be_stable": true, "transition_levels": [{"charges": "+2/+1", "above_valence_band_eV": 1.51, "below_conduction_band_eV": 1.57}, {"charges": "+1/0", "above_valence_band_eV": 1.71, "below_conduction_band_eV": 1.37}]}}}, "formation_energy_from_the_elements_in_mid_gap": {"about": "The guest comes from its element at 0 K, and any atom that it replaces returns to its own, so no compound limits their chemical potentials. The Fermi level is in the middle of HSE06's gap, and each method has its own lowest charge there. The elements have r²SCAN's structures and magnetic orders in each method, but for weak moments and moves worth under 0.05 eV, and any change that r²SCAN found in a larger supercell is added in each. Unless it's noted otherwise, the r²SCAN and rev-vdW-DF2 values are VASP's, shifted by our DFT code's difference from it on single points in r²SCAN. The HSE06 value comes from the same code and supercells as its levels, with no dispersion forces. The rev-vdW-DF2 value comes from single points in VASP on r²SCAN's structures and spins, at each charge within 0.5 eV of the lowest in r²SCAN. HSE06's and rev-vdW-DF2's formation energies haven't been checked against measurements. The charge in mid-gap is +1 in r²SCAN, +1 in HSE06, 0 in rev-vdW-DF2.", "r²SCAN": {"program": "VASP, shifted towards our DFT code", "charge": 1, "energy_eV": 2.4}, "HSE06": {"program": "our DFT code", "charge": 1, "energy_eV": 2.48, "by_charge_with_fermi_level_at_valence_band_top_eV": {"+2": 0.17, "+1": 1.26, "0": 2.58}}, "rev-vdW-DF2": {"program": "VASP, shifted towards our DFT code", "charge": 0, "energy_eV": 1.95}, "agreement": {"on_the_sign": "they agree", "spread_eV": 0.53, "spread_as_percent_of_the_mean_size": 23}}, "explaining_quantities": {"about": "These are for the first supercell, and the charges that came out stable, except those whose energy is only an estimate. Each functional relaxes from the last one's structure, and stops once it's predicted to gain under 8 meV more (16 in r²SCAN, after its first step), so distances may be a few hundredths of an Å off its own minimum, or still the last one's. One k-point can split bonds that should be equal, by as much as 6% for a soft centre in a narrow gap, and so a splitting of that size doesn't show a real distortion. A guest's move off its site may be false too. Orbitals are Kohn–Sham ones at the supercell's one k-point, which misses the band edges, and count from that functional's own valence-band top with no correction for the cell's charge, so they aren't transition levels. The nearest atoms needn't all be bonded.", "host_band_edges_on_r²SCAN's_structure_with_the_mean_potentials_aligned": {"r²SCAN": {"valence_band_top_eV": 0.0, "conduction_band_bottom_eV": 1.86}, "HSE06": {"valence_band_top_eV": -0.34, "conduction_band_bottom_eV": 2.08}}, "host_static_permittivity_in_r²SCAN_principal_values": [9.5, 9.5, 9.5], "r²SCAN": {"moments_and_shares": "within VASP's atomic spheres", "nearest_atoms_of_the_replaced_atom_Å": {"Se": [2.45, 2.45, 2.46, 2.46]}, "by_charge": {"+2": {"nearest_atoms_Å": {"Se": [2.4, 2.4, 2.4, 2.4]}, "guest_off_its_site_Å": 0.01, "largest_move_of_a_host_atom_Å": 0.1, "the_cell's_moment_μB": 0, "highest_filled_orbital": {"eV": -0.17, "percent_on_the_guest": 0}, "lowest_empty_orbital": {"eV": 1.41, "percent_on_the_guest": 28}}, "+1": {"no_atom_moved_in_this_functional": true, "nearest_atoms_Å": {"Se": [2.55, 2.55, 2.56, 2.56]}, "guest_off_its_site_Å": 0.04, "largest_move_of_a_host_atom_Å": 0.12, "the_cell's_moment_μB": 1, "moment_on_the_guest_μB": 0.17, "highest_filled_orbital": {"eV": 0.75, "percent_on_the_guest": 25}, "lowest_empty_orbital": {"eV": 1.24, "percent_on_the_guest": 26}}, "0": {"no_atom_moved_in_this_functional": true, "nearest_atoms_Å": {"Se": [2.63, 2.64, 2.65, 2.65]}, "largest_move_of_a_host_atom_Å": 0.34, "the_cell's_moment_μB": 0, "highest_filled_orbital": {"eV": 0.94, "percent_on_the_guest": 24}, "lowest_empty_orbital": {"eV": 2.92, "percent_on_the_guest": 5}}}}, "HSE06": {"moments_and_shares": "Hirshfeld's and Voronoi's, in our DFT code", "nearest_atoms_of_the_replaced_atom_Å": {"Se": [2.45, 2.45, 2.46, 2.46]}, "by_charge": {"+2": {"no_atom_moved_in_this_functional": true, "nearest_atoms_Å": {"Se": [2.4, 2.4, 2.4, 2.4]}, "guest_off_its_site_Å": 0.01, "largest_move_of_a_host_atom_Å": 0.1, "the_cell's_moment_μB": 0, "highest_filled_orbital": {"eV": -0.21, "percent_on_the_guest": 0}, "lowest_empty_orbital": {"eV": 2.06, "percent_on_the_guest": 20}}, "+1": {"nearest_atoms_Å": {"Se": [2.5, 2.5, 2.53, 2.53]}, "guest_off_its_site_Å": 0.04, "largest_move_of_a_host_atom_Å": 0.09, "the_cell's_moment_μB": 1, "moment_on_the_guest_μB": 0.18, "highest_filled_orbital": {"eV": 1.1, "percent_on_the_guest": 20}, "lowest_empty_orbital": {"eV": 1.97, "percent_on_the_guest": 20}}, "0": {"no_atom_moved_in_this_functional": true, "nearest_atoms_Å": {"Se": [2.63, 2.64, 2.65, 2.65]}, "largest_move_of_a_host_atom_Å": 0.34, "the_cell's_moment_μB": 0, "highest_filled_orbital": {"eV": 1.06, "percent_on_the_guest": 19}, "lowest_empty_orbital": {"eV": 3.52, "percent_on_the_guest": 8}}}}, "DD-RSH-CAM": {"moments_and_shares": "Hirshfeld's and Voronoi's, in our DFT code", "nearest_atoms_of_the_replaced_atom_Å": {"Se": [2.45, 2.45, 2.46, 2.46]}, "by_charge": {"+2": {"nearest_atoms_Å": {"Se": [2.38, 2.38, 2.38, 2.38]}, "guest_off_its_site_Å": 0.0, "largest_move_of_a_host_atom_Å": 0.1, "the_cell's_moment_μB": 0, "highest_filled_orbital": {"eV": -0.22, "percent_on_the_guest": 0}, "lowest_empty_orbital": {"eV": 2.71, "percent_on_the_guest": 21}}, "+1": {"nearest_atoms_Å": {"Se": [2.5, 2.51, 2.53, 2.53]}, "guest_off_its_site_Å": 0.06, "largest_move_of_a_host_atom_Å": 0.1, "the_cell's_moment_μB": 1, "moment_on_the_guest_μB": 0.19, "highest_filled_orbital": {"eV": 1.27, "percent_on_the_guest": 21}, "lowest_empty_orbital": {"eV": 2.53, "percent_on_the_guest": 21}}, "0": {"nearest_atoms_Å": {"Se": [2.59, 2.59, 2.64, 2.64]}, "largest_move_of_a_host_atom_Å": 0.33, "the_cell's_moment_μB": 0, "highest_filled_orbital": {"eV": 1.32, "percent_on_the_guest": 20}, "lowest_empty_orbital": {"eV": 4.13, "percent_on_the_guest": 14}}}}}, "structure": {"host": {"relaxed_in": "r²SCAN", "relaxed_by": "our DFT code", "cell": {"a": 5.667}, "sites": [["Zn", "4a", 0, 0, 0], ["Se", "4c", 0.25, 0.25, 0.25]], "starting_structure": "a measured one from the Crystallography Open Database"}, "defect_in_r²SCAN": {"supercell_vectors_Å": [[-8.5, 0.0, 8.5], [0.0, 8.5, 8.5], [-8.5, 8.5, 0.0]], "the_16_nearest_atoms_from_the_guest_by_charge_Å": {"+2": [["Se", 1.38, -1.41, -1.37], ["Se", -1.4, 1.37, -1.39], ["Se", -1.37, -1.4, 1.38], ["Se", 1.39, 1.37, 1.4], ["Zn", 2.87, 0.07, -2.87], ["Zn", 0.07, 2.87, -2.88], ["Zn", 2.88, 2.87, -0.07], ["Zn", 2.87, -2.88, 0.08], ["Zn", -2.87, 0.06, 2.88], ["Zn", -0.08, -2.88, -2.87], ["Zn", -2.87, -2.88, -0.07], ["Zn", 2.87, -0.08, 2.88], ["Zn", -0.07, 2.87, 2.89], ["Zn", -2.88, -0.08, -2.88], ["Zn", -2.89, 2.88, 0.08], ["Zn", 0.08, -2.89, 2.88]], "+1": [["Se", -1.46, 1.5, -1.46], ["Se", 1.45, 1.51, 1.45], ["Se", 1.49, -1.44, -1.5], ["Se", -1.5, -1.44, 1.49], ["Zn", 2.86, -2.83, 0.02], ["Zn", 0.02, -2.83, 2.86], ["Zn", 2.85, 0.0, 2.85], ["Zn", -0.04, -2.83, -2.88], ["Zn", -2.88, -2.83, -0.04], ["Zn", -2.86, 0.0, -2.86], ["Zn", -2.89, 0.07, 2.87], ["Zn", 2.87, 0.07, -2.89], ["Zn", -0.05, 2.91, 2.86], ["Zn", 2.86, 2.91, -0.05], ["Zn", 0.04, 2.9, -2.87], ["Zn", -2.87, 2.9, 0.04]], "0": [["Se", 1.4, 1.72, 1.41], ["Se", -1.45, 1.66, -1.44], ["Se", 1.58, -1.3, -1.69], ["Se", -1.7, -1.29, 1.58], ["Zn", -0.09, -2.62, 2.83], ["Zn", 2.83, -2.62, -0.08], ["Zn", -0.03, -2.63, -2.93], ["Zn", -2.94, -2.63, -0.02], ["Zn", 2.78, 0.24, 2.79], ["Zn", -2.87, 0.22, -2.86], ["Zn", 2.86, 0.29, -2.96], ["Zn", -2.97, 0.28, 2.87], ["Zn", -0.08, 3.08, 2.8], ["Zn", 2.79, 3.09, -0.06], ["Zn", -0.03, 3.06, -2.86], ["Zn", -2.87, 3.05, -0.01]]}}}, "notes": {"on all the methods": ["Charges from +2 to 0 were calculated, in a supercell of 54 atoms whose images lie 12.0 Å apart. There, at one mean-value k-point, away from Γ, VASP relaxed 23 defect structures with PBEsol, and then, with r²SCAN, the best at each charge that the defect held. A relaxation stops, often at its first step in the second functional, once it is predicted to gain under 4 meV more in the first or 8 meV in the second (16 after its first step), and that gain is counted. One that runs out of steps may have up to 50 meV left. The size correction (after Kumagai and Oba) uses a static permittivity of 9.5. Of the structures in PBEsol, 12 began from random distortions, at charges of +2, +1 and 0. Where PBEsol left other forms near the best there, the lowest few were relaxed in r²SCAN too. That stage found no clearly lower state that is counted.", "No run was made at a negative charge, since the search stops where PBEsol shows no level of the defect's own for more electrons, so such a state isn't ruled out.", "Only the nearest neighbours are listed, so longer bonds may be left out.", "Every value leaves out spin–orbit coupling, which in r²SCAN narrows the host's gap by 0.12 eV (7%).", "The host was relaxed with its symmetry kept. On a coarser k-mesh that both codes took, VASP's gap with the supercell's PAW files differs from our DFT code's in HSE06 by −0.020 eV (−0.8%), and in DD-RSH-CAM by −0.033 eV (−1.1%).", "DD-RSH-CAM's share of exact exchange comes from the electronic permittivity in r²SCAN, and wasn't made self-consistent. Fitted to the screening in the random-phase approximation on r²SCAN's bands, its inverse range is 1.23 Å⁻¹.", "The search can still miss a lower structure. In 91 settled defects of a random sample, twelve further random starting structures at each charge that they held lowered the least energy at some Fermi level by over 0.1 eV in 11, in r²SCAN's first supercell. The median of those falls was 0.4 eV (17% of the gap), and the largest 1.9 eV. Counting unstable charges too, 27 of 424 states fell by over 0.1 eV. This record's values include no such further random structures.", "To scale any error here, 0.1 eV is 4.1% of this crystal's gap in HSE06. The tests and other runs of ours that the methods' notes cite mostly used earlier builds of the programs."], "on r²SCAN": ["Aligned by the mean electrostatic potential, HSE06's valence-band top lies 0.34 eV below r²SCAN's, and its conduction-band bottom 0.22 eV above r²SCAN's, whose gap is 1.86 eV with the supercell's settings. Unless it is said below, a deep level stays put while those edges move, so its depth changes by that edge's shift.", "With r²SCAN, VASP also relaxed the states that are stable or nearly so in a larger supercell, of 128 atoms whose images lie 16.0 Å apart, and corrected them likewise. That changed their energies by −0.02 eV at +2, +0.01 eV at +1 and +0.01 eV at 0. The results include those changes, while the structures and the relaxation that follows a capture are the first cell's. Any other charge takes the change of the nearest one that was repeated. Counting from the valence-band top, the first cell alone gave (+2/+1) at 0.91 eV; (+1/0) at 1.28 eV.", "At a charge of +2, it has 4 Se at 2.40 Å, where Zn had 4 Se at 2.45 Å. At a charge of +1, with one unpaired electron and 87% of the atoms' spin on one Ge and four Se, it has 4 Se at 2.55 Å, where Zn had 4 Se at 2.45 Å. At a charge of 0, it has 4 Se at 2.64 Å, where Zn had 4 Se at 2.45 Å, and lies 0.3 Å off the site.", "At a charge of 0 the defect can capture a hole from the valence-band top, which frees 1.27 eV. The atoms then move, by 3.9 amu^½ Å in mass-weighted distance, and give 0.40 eV to phonons, so the emission peaks at 0.88 eV. Of that relaxation, 0.09 eV is the correction for the cell's size, mostly for the ions' polarisation beyond it. The motion and its forces are only those within the cell. By the forces that set off that motion, the phonons' mean energy is 21 meV, and so the Huang–Rhys factor is 19. That makes the band 0.22 eV wide at half its height in the cold, and 0.35 eV at 300 K. The two states' parabolas cross 0.48 eV up, which is the classical barrier to capture without light. Any error in HSE06's gap passes into these energies. Stiff modes rule the phonons' mean energy, so the Huang–Rhys factor is a lower bound. In our tests of an earlier version of this method in GaN, emission peaks were 0.15 to 0.9 eV too low, or 4 to 26% of its gap.", "With the Fermi level less than 0.49 eV above the valence-band top its energy is below zero, so it would form until it had pushed the Fermi level back.", "HSE06 often makes so wide a gap too narrow, by a few tenths of an eV or, in the widest, by over 2 eV, so levels may lie further from one edge or both than is given, and one just inside the true gap may be missed. The edges' error also passes into the formation energies of charged states, and of those with a shallow or localised carrier.", "The chemical potentials rest on energies at 0 K in r²SCAN, by our DFT code, of the elements, the host and any competing phases, each relaxed within its symmetry and searched for lower magnetic states in small cells. Those phases were picked from lists of known and predicted crystals by earlier calculations and learned potentials' estimates, so one may have been missed. Unmeasured cells that seem to be only the host with a little of the guest weren't counted."], "on HSE06": ["Our DFT code then relaxed the perfect cell and three of the defect's structures in HSE06, on the same lattice. The perfect cell's atoms hardly moved. The valence-band top is the perfect cell's highest level, moved by HSE06's step from its k-point to the true top, and the gap of 2.4 eV is HSE06's by our DFT code.", "At each structure's end our DFT code searched for a lower electronic state, with the net spin free. The atoms were held in that search, so it can miss a state that is lower only once they have moved. For the states that count it found none more than 0.03 eV lower.", "With r²SCAN, VASP also relaxed the states that are stable or nearly so in a larger supercell, of 128 atoms whose images lie 16.0 Å apart, and corrected them likewise. That changed their energies by −0.02 eV at +2, +0.01 eV at +1 and +0.01 eV at 0. HSE06 wasn't run in that cell, and its energies at those charges are given the same changes. Any other charge takes the change of the nearest one that was repeated.", "As the Fermi level rises through the gap, the defect's charge goes from +2 to +1, then 0. (+2/+1) lies 1.10 eV above the valence-band top and 1.32 eV below the conduction-band bottom. (+1/0) lies 1.31 eV above the valence-band top and 1.11 eV below the conduction-band bottom. No negative state was found to be stable in the gap.", "Counting from the valence-band top, the study from r²SCAN's energies, in the same gap, has (+2/+1) at 0.94 eV; (+1/0) at 1.27 eV.", "At a charge of +2, it has 4 Se at 2.40 Å, where Zn had 4 Se at 2.45 Å. At a charge of +1, with one unpaired electron and 79% of the atoms' spin on one Ge and four Se, it has 4 Se at 2.50 to 2.53 Å, where Zn had 4 Se at 2.45 Å. At a charge of 0, it has 4 Se at 2.64 Å, where Zn had 4 Se at 2.45 Å, and lies 0.3 Å off the site.", "The defect's own relaxation in HSE06 gained 0.00 eV at +2, 0.01 eV at +1 and 0.00 eV at 0.", "At a charge of 0 the defect can capture a hole from the valence-band top, which frees 1.31 eV. The atoms then move, by 4.1 amu^½ Å in mass-weighted distance, and give 0.45 eV to phonons, so the emission peaks at 0.86 eV. Of that relaxation, 0.09 eV is the correction for the cell's size, mostly for the ions' polarisation beyond it. The motion and its forces are only those within the cell. By the forces that set off that motion, the phonons' mean energy is 22 meV, and so the Huang–Rhys factor is 21. That makes the band 0.23 eV wide at half its height in the cold, and 0.37 eV at 300 K. The two states' parabolas cross 0.41 eV up, which is the classical barrier to capture without light. Any error in HSE06's gap passes into these energies. Stiff modes rule the phonons' mean energy, so the Huang–Rhys factor is a lower bound. This hybrid's light, as it's calculated here, wasn't checked against measurement.", "The charge +1 is stable by only 0.10 eV, which is within this method's error, so it may not be stable at all. HSE06 often makes so wide a gap too narrow, by a few tenths of an eV or, in the widest, by over 2 eV, so levels may lie further from one edge or both than is given, and one just inside the true gap may be missed."], "on DD-RSH-CAM": ["Our DFT code then relaxed the perfect cell and three of the defect's structures in DD-RSH-CAM, on the same lattice. The perfect cell's atoms hardly moved. The valence-band top is the perfect cell's highest level, moved by DD-RSH-CAM's step from its k-point to the true top, and the gap of 3.1 eV is DD-RSH-CAM's by our DFT code. DD-RSH-CAM's share of exact exchange falls from 100% at short range to 16% at long range, which is the inverse of the crystal's electronic permittivity, and is half way between at 0.4 Å.", "At each structure's end our DFT code searched for a lower electronic state, with the net spin free. The atoms were held in that search, so it can miss a state that is lower only once they have moved. For the states that count it found none more than 0.03 eV lower.", "With r²SCAN, VASP also relaxed the states that are stable or nearly so in a larger supercell, of 128 atoms whose images lie 16.0 Å apart, and corrected them likewise. That changed their energies by −0.02 eV at +2, +0.01 eV at +1 and +0.01 eV at 0. DD-RSH-CAM wasn't run in that cell, and its energies at those charges are given the same changes. Any other charge takes the change of the nearest one that was repeated.", "No negative state was found to be stable in the gap.", "Counting from the valence-band top, the study from r²SCAN's energies, in HSE06's gap of 2.4 eV, has (+2/+1) at 0.94 eV; (+1/0) at 1.27 eV. That puts (+2/+1) 1.48 eV and (+1/0) 1.15 eV below HSE06's conduction-band bottom.", "At a charge of +2, it has 4 Se at 2.38 Å, where Zn had 4 Se at 2.45 Å. At a charge of +1, with one unpaired electron and 80% of the atoms' spin on one Ge and four Se, it has 4 Se at 2.51 Å, where Zn had 4 Se at 2.45 Å. At a charge of 0, it has 4 Se at 2.59 to 2.64 Å, where Zn had 4 Se at 2.45 Å, and lies 0.3 Å off the site.", "The defect's own relaxation in DD-RSH-CAM gained 0.01 eV at +2, 0.03 eV at +1 and 0.02 eV at 0.", "The atoms then move, by 3.0 amu^½ Å in mass-weighted distance, and give 0.61 eV to phonons, so the emission peaks at 0.96 eV. Of that relaxation, 0.09 eV is the correction for the cell's size, mostly for the ions' polarisation beyond it. The motion and its forces are only those within the cell. By the forces that set off that motion, the phonons' mean energy is 25 meV, and so the Huang–Rhys factor is 25. That makes the band 0.29 eV wide at half its height in the cold, and 0.44 eV at 300 K. The two states' parabolas cross 0.37 eV up, which is the classical barrier to capture without light. Any error in DD-RSH-CAM's gap passes into these energies. Stiff modes rule the phonons' mean energy, so the Huang–Rhys factor is a lower bound. This hybrid's light, as it's calculated here, wasn't checked against measurement.", "The charge +1 is stable by only 0.10 eV, which is within this method's error, so it may not be stable at all."]}, "run_times": ["HSE06 single point, with a search for lower states, in our DFT code (54 atoms): 165 s on 8 vCPUs (AMD EPYC).", "HSE06 relaxation, with a search for lower states, in our DFT code (54 atoms): 67 s on 8 vCPUs (AMD EPYC).", "HSE06 band edges of the host in our DFT code (2 atoms): 4 s on 16 vCPUs (AMD EPYC).", "HSE06 relaxation, with a search for lower states, in our DFT code, 3 runs (54 atoms): 12 to 19 s each on one H200.", "DD-RSH-CAM single point, with a search for lower states, in our DFT code (54 atoms): 207 s on 8 vCPUs (AMD EPYC).", "DD-RSH-CAM relaxation, with a search for lower states, in our DFT code (54 atoms): 143 s on 8 vCPUs (AMD EPYC).", "DD-RSH-CAM band edges of the host in our DFT code (2 atoms): 8 s on 16 vCPUs (AMD EPYC).", "DD-RSH-CAM relaxation, with a search for lower states, in our DFT code, 3 runs (54 atoms): 18 to 25 s each on one H200.", "HSE06 single point, with a search for lower states, in our DFT code (54 atoms): 12 s on one H200.", "DD-RSH-CAM single point, with a search for lower states, in our DFT code (54 atoms): 17 s on one H200.", "HSE06 single point of a reference in our DFT code, 2 runs (2 atoms): 15 to 16 s each on 8 vCPUs (AMD EPYC).", "r²SCAN single point, with a search for lower states, in our DFT code, 4 runs (54 atoms): 35 to 206 s each on 8 vCPUs (AMD EPYC, Intel Xeon).", "r²SCAN single point of a reference in our DFT code, 2 runs (2 atoms): 3 to 4 s each on 8 vCPUs (AMD EPYC).", "G₀W₀ of the host in our DFT code (2 atoms): 6 s on 16 vCPUs (AMD EPYC).", "G₀W₀ of a doped supercell in our DFT code, 2 runs (54 atoms): 136 to 138 s each on 16 vCPUs (Intel Xeon)."]}